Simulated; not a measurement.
{"formula": "La4P2TeSe", "space_group": "P2/m", "property": "plasma frequency and Fermi velocity", "method": {"name": "r²SCAN+rVV10", "program": "The DFT code and BoltzTraP2 26.3.1", "known_error": "In our tests on 28 metals, its plasma frequencies missed the measured ones by 13% in the median and were mostly too high, most of all in the magnets Fe and FeSn, at 1.7 and 2.6 times the measured."}, "notes": ["BoltzTraP2 interpolated the bands from 4992 irreducible k-points. The sums over the Fermi surface are at 300 K, without spin–orbit coupling. The plasma frequency is Drude's, unscreened. All electrons are taken to have one mean free path λ, which isn't calculated. Correlations that make electrons heavier are left out."], "structure": {"cell": {"a": 7.489, "b": 4.319, "c": 7.643, "beta": 109.01}, "sites": [["La", "2m", 0.2655, 0, 0.7767], ["La", "2n", 0.249, 0.5, 0.228], ["P", "1a", 0, 0, 0], ["P", "1e", 0.5, 0.5, 0], ["Te", "1f", 0, 0.5, 0.5], ["Se", "1g", 0.5, 0, 0.5]], "relaxed_in": "r²SCAN+rVV10", "starting_structure": "a calculated one from the Alexandria database"}, "values": {"plasma_frequency_eV": 3.51, "rms_fermi_velocity_1e5_m_per_s": 5.69, "resistivity_times_mean_free_path_1e-16_ohm_m2": 23.7, "lowest_plasma_frequency_eV": 3.04, "highest_plasma_frequency_eV": 3.76, "resistivity_times_mean_free_path_along_best_axis_1e-16_ohm_m2": 20.9, "resistivity_times_mean_free_path_along_worst_axis_1e-16_ohm_m2": 30.3}, "ground_state": {"method": "r²SCAN+rVV10", "program": "dft", "energy_above_hull_meV_per_atom": 13, "magnetic_order": "none"}, "notes_on_the_results": {"notes": ["The plasma frequency is 3.76 eV at 4° from a, 3.68 along b and 3.04 at 4° from the normal to the ab plane, with a root mean square of 3.51. On their own k-mesh, these sums have 0.43 states per eV and atom at the Fermi level.", "The resistivity times λ is 20.9 × 10⁻¹⁶ Ω m² at 4° from a, 21.8 along b and 30.3 at 4° from the normal to the ab plane, with a harmonic mean of 23.7."]}, "run_times": {"this_property": ["r²SCAN+rVV10 single point with band energies, 11 runs (8 atoms, 200 k-points): from 12 s (bands at 99 k-points) to 48 s (bands at 1,744 k-points) on 16 vCPUs (AMD EPYC), summing to 4.8 min.", "BoltzTraP2, band interpolation and Boltzmann transport, 4 runs (8 atoms, 4 bands): from 3 s (99 irreducible k-points) to 15 s (1,744 irreducible k-points) on 4 vCPUs (AMD EPYC), summing to 26 s.", "BoltzTraP2, band interpolation and Boltzmann transport (8 atoms, 4 bands, 4,992 irreducible k-points): 84 s on 32 vCPUs (AMD EPYC).", "Together these used 2.1 vCPU-hours."]}}